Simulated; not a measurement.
{"material": "amorphous SiO₂/largely crystalline HfO₂ with an oxide layer of 75% Y and 25% Ge", "family": "dipole layers between amorphous silica and largely crystalline hafnia", "design": {"dopant": "Y", "codopant": "Ge", "share": 25}, "added_cations_1e14_per_cm2": {"Ge": 1.81, "Y": 5.44}, "method": "Learned potentials made this structure. NEP89 quenched the two films, and PET-MAD relaxed them, and then, with every mass set to 25 u, melted the middle of the stack at 5000 K, held it at 3200 K for 4.5 ps, cooled it to 1400 K in 9 ps and then to 100 K, and relaxed it. r²SCAN at 500 eV (PAW, Γ point, dipole correction) then relaxed it for up to 12 steps, towards 0.12 eV/Å. Atoms tagged 0 stayed where the potentials put them, and those tagged 2 moved as one body. The undoped stacks' and crystalline oxides' values were calculated beforehand in the DFT code, with the same PAW files. A threshold shift is the vacuum step of a blank, which is the same stack with a layer of HfO₂, less this stack's.", "check_against_measurements": "This method missed its check: for six elements, differences between mean shifts were 0.32 V off, where 0.25 was allowed and predicting no change gives 0.44. That supports a large change's direction, and not its size. The other quantities are unchecked. No measured shift was compared for Ge. Measured with Y alone, in other stacks: −0.14 V for 0.1 nm of its oxide, and −0.22 V for 0.7 nm (Zheng et al., IEEE Transactions on Electron Devices, 2022).", "limits": "There is no silicon channel, gate metal or fixed charge, and the layer was put at the interface by hand. The potentials have no explicit long-range electrostatics. PET-MAD's energies favour large dipoles more than r²SCAN's do, so it probably exaggerates differences between layers. The slab's free faces can set its gap. The melt's height is fixed by an assumed volume for each oxide, which the added thickness mostly repeats.", "note": "This is one small glass. Its step scatters from glass to glass by 0.6 to 1.2 V, depending on the layer, so only the mean of many is a prediction. A state's shares are as the DFT code divides it among the atoms, and another division would give other shares.", "zero_of_the_shifts": "The blank only adds HfO₂ to HfO₂, which should shift nothing, yet its vacuum step lies 0.26 ± 0.05 V from that of the stack with no layer, for an unknown cause. So the zero of these shifts is unsure by about that much, and those from the blank were mostly more negative than the measured ones.", "threshold_shift_of_all_cells_V": {"mean": -0.322, "standard_error": 0.075, "cells": 128, "mean_from_the_stack_with_no_layer": -0.057}, "r2SCAN": {"vacuum_step_hafnia_less_silica_eV": 0.572, "slab_gap_eV": 2.072, "highest_filled_state_shares": {"O": 0.95, "Si": 0.0, "Hf": 0.04, "Ge": 0.0, "Y": 0.0}, "lowest_empty_state_shares": {"O": 0.51, "Si": 0.01, "Hf": 0.0, "Ge": 0.46, "Y": 0.02}, "threshold_shift_V": -1.346, "largest_force_left_eV_per_angstrom": 1.645, "dopants": {"Ge": {"effective_coordination_number": 3.42, "oxygen_bond_angstrom": 1.739, "share_of_its_oxygens_on_Si": 0.17, "share_of_its_oxygens_on_Hf": 0.17}, "Y": {"effective_coordination_number": 4.96, "oxygen_bond_angstrom": 2.226, "share_of_its_oxygens_on_Si": 0.09, "share_of_its_oxygens_on_Hf": 0.68}}, "Si_O_Si_bridges": 47, "oxygens_on_one_Si": 2, "O_O_bonds": 0}, "structure_from_the_learned_potentials": {"cell_angstrom": [10.5, 10.5, 29.0], "elements": "O O O O O O Si O O O O Si O Si O O O O O O Si Si O O O Si O O Si Si O O Si O O O Si Si O O O Si O Si O Si O O O O O Si Si Si O O Si Si O Si O Si O Si O O O Si O O O Si O O O Hf O O O Hf Hf Hf O O O Hf Hf O O O O O O O O O O O Hf O O Hf O Hf O Hf O O Hf Hf O O Hf O O Hf Hf Hf O O O O O Hf Hf Hf O O O O O O Hf O O O Hf Hf O O Hf Hf O O O O Ge O O O O O Y Y Y Y Ge O Y O O O O Y O", "tags": "100011010110110101000100011010111101001101001011100110001101101100100010121122221211212212122221111112212112212121122112222121111212211211122212111111111111111111111", "positions_angstrom": [[0.657, 6.222, 16.4], [0.661, 9.747, 8.071], [6.392, 0.08, 5.806], [7.056, 6.276, 7.696], [9.108, 1.106, 11.675], [6.566, 4.424, 9.529], [3.548, 4.322, 8.318], [0.688, 0.142, 12.84], [1.014, 5.761, 5.448], [3.77, 6.986, 11.466], [6.423, 7.403, 13.451], [2.032, 4.522, 5.747], [3.058, 9.428, 12.234], [6.421, 9.288, 9.891], [0.21, 8.219, 5.953], [8.577, 2.068, 9.347], [8.786, 9.761, 6.796], [3.592, 5.408, 9.485], [6.623, 9.384, 8.22], [3.448, 2.837, 8.965], [7.683, 5.137, 8.627], [3.53, 8.52, 10.961], [4.848, 4.446, 7.348], [6.923, 8.059, 5.871], [3.56, 4.6, 5.095], [10.326, 6.021, 9.408], [4.963, 4.501, 11.588], [0.083, 6.417, 7.859], [1.666, 10.0, 9.305], [8.781, 2.547, 7.82], [7.096, 8.072, 10.78], [2.46, 4.65, 11.786], [1.7, 9.396, 13.157], [4.844, 9.115, 10.241], [0.452, 0.403, 5.693], [0.651, 2.726, 11.818], [10.4, 6.648, 6.249], [6.131, 1.59, 6.373], [0.561, 4.652, 9.945], [9.351, 1.719, 18.173], [1.228, 3.154, 5.298], [0.907, 4.3, 11.514], [7.602, 1.926, 6.933], [0.953, 1.858, 6.259], [0.178, 7.152, 10.519], [5.069, 4.354, 5.742], [8.745, 5.822, 9.611], [4.289, 3.337, 15.088], [2.776, 1.277, 14.212], [2.431, 1.623, 6.868], [10.278, 2.245, 7.313], [0.233, 1.146, 11.647], [7.872, 1.544, 10.717], [3.51, 1.493, 8.061], [5.62, 2.829, 5.422], [5.017, 1.381, 7.527], [7.334, 7.148, 12.176], [6.514, 4.3, 11.153], [8.871, 6.285, 5.763], [3.708, 5.408, 11.101], [0.878, 0.512, 10.303], [7.275, 6.494, 6.104], [7.307, 5.518, 11.837], [10.397, 7.001, 12.12], [2.263, 4.556, 7.359], [8.531, 4.134, 7.688], [6.941, 0.249, 10.435], [10.399, 9.663, 6.625], [6.222, 5.468, 5.349], [3.064, 0.186, 8.87], [0.939, 7.959, 12.908], [7.186, 9.444, 6.685], [5.796, 9.677, 18.288], [4.077, 10.369, 23.893], [2.372, 4.284, 17.999], [9.339, 8.285, 19.795], [9.314, 2.722, 21.891], [7.574, 7.929, 23.847], [7.58, 10.372, 23.895], [5.825, 3.97, 23.475], [5.848, 3.054, 19.765], [7.576, 1.311, 22.37], [7.475, 0.648, 16.494], [7.598, 1.592, 20.193], [4.075, 2.676, 23.842], [0.597, 0.314, 18.49], [4.08, 6.556, 22.369], [9.327, 0.192, 22.081], [2.377, 9.5, 18.091], [4.074, 5.119, 23.901], [0.634, 9.345, 20.004], [2.32, 2.716, 21.89], [0.58, 5.116, 23.905], [9.322, 7.97, 21.89], [5.829, 0.193, 22.078], [7.616, 4.13, 19.827], [5.261, 0.856, 14.228], [8.915, 7.421, 12.56], [2.33, 3.062, 19.782], [2.361, 6.868, 18.333], [0.522, 1.591, 20.217], [5.829, 9.221, 23.467], [5.823, 2.719, 21.887], [4.127, 5.57, 18.351], [7.575, 5.121, 23.905], [0.56, 5.679, 18.409], [4.091, 4.122, 19.922], [0.57, 2.674, 23.846], [9.324, 3.971, 23.48], [5.827, 8.216, 19.769], [5.828, 5.44, 22.085], [4.097, 1.576, 20.246], [7.577, 6.559, 22.375], [4.131, 6.783, 20.173], [4.049, 9.345, 20.069], [2.33, 9.218, 23.468], [0.581, 6.553, 22.372], [9.344, 3.015, 19.697], [9.371, 4.44, 17.922], [2.336, 7.965, 21.883], [7.569, 2.678, 23.848], [4.084, 7.927, 23.841], [9.328, 5.444, 22.093], [2.343, 8.234, 19.817], [4.077, 1.307, 22.368], [7.563, 0.29, 18.503], [0.621, 6.817, 20.232], [0.767, 0.722, 16.523], [0.568, 4.134, 19.869], [0.585, 7.924, 23.839], [4.005, 6.204, 16.35], [2.328, 5.438, 22.082], [9.328, 9.222, 23.473], [5.793, 1.703, 18.299], [7.501, 6.805, 20.209], [0.578, 10.365, 23.898], [7.592, 5.683, 18.373], [4.085, 0.302, 18.586], [7.618, 6.049, 16.34], [2.325, 0.19, 22.079], [0.576, 1.306, 22.372], [2.326, 3.97, 23.475], [0.292, 3.233, 15.483], [5.829, 7.968, 21.883], [4.45, 8.828, 15.578], [5.816, 4.331, 18.003], [4.19, 2.255, 13.686], [9.33, 6.894, 18.392], [9.341, 9.697, 18.253], [5.844, 6.942, 18.166], [0.086, 5.38, 12.466], [2.196, 9.369, 14.691], [2.167, 2.502, 16.243], [2.391, 7.672, 16.288], [9.374, 1.565, 15.876], [9.415, 4.896, 15.648], [3.864, 10.402, 15.065], [7.058, 2.782, 11.438], [6.096, 2.377, 16.183], [3.944, 0.867, 16.552], [2.249, 8.631, 9.949], [2.334, 1.649, 18.386], [7.961, 3.212, 15.486], [5.85, 7.139, 15.612], [7.573, 9.323, 20.024]]}, "structure_after_r2SCAN": {"cell_angstrom": [10.5, 10.5, 29.0], "elements": "O O O O O O Si O O O O Si O Si O O O O O O Si Si O O O Si O O Si Si O O Si O O O Si Si O O O Si O Si O Si O O O O O Si Si Si O O Si Si O Si O Si O Si O O O Si O O O Si O O O Hf O O O Hf Hf Hf O O O Hf Hf O O O O O O O O O O O Hf O O Hf O Hf O Hf O O Hf Hf O O Hf O O Hf Hf Hf O O O O O Hf Hf Hf O O O O O O Hf O O O Hf Hf O O Hf Hf O O O O Ge O O O O O Y Y Y Y Ge O Y O O O O Y O", "tags": "100011010110110101000100011010111101001101001011100110001101101100100010121122221211212212122221111112212112212121122112222121111212211211122212111111111111111111111", "positions_angstrom": [[1.282, 6.154, 15.941], [0.661, 9.747, 8.071], [6.392, 0.08, 5.806], [7.056, 6.276, 7.696], [9.145, 1.084, 11.661], [6.591, 4.399, 9.528], [3.548, 4.322, 8.318], [0.767, 0.29, 12.93], [1.014, 5.761, 5.448], [3.727, 7.0, 11.454], [6.444, 7.486, 13.188], [2.032, 4.522, 5.747], [2.971, 9.531, 11.912], [6.474, 9.256, 9.86], [0.21, 8.219, 5.953], [8.595, 2.053, 9.344], [8.786, 9.761, 6.796], [3.604, 5.434, 9.459], [6.623, 9.384, 8.22], [3.448, 2.837, 8.965], [7.683, 5.137, 8.627], [3.545, 8.487, 10.812], [4.848, 4.446, 7.348], [6.923, 8.059, 5.871], [3.56, 4.6, 5.095], [10.334, 6.055, 9.406], [5.001, 4.543, 11.534], [0.083, 6.417, 7.859], [1.695, 9.94, 9.276], [8.781, 2.547, 7.82], [7.224, 8.015, 10.614], [2.506, 4.633, 11.75], [1.8, 9.51, 13.024], [4.909, 9.039, 10.185], [0.452, 0.403, 5.693], [0.631, 2.75, 11.682], [10.4, 6.648, 6.249], [6.131, 1.59, 6.373], [0.588, 4.705, 9.94], [9.974, 1.727, 17.66], [1.228, 3.154, 5.298], [0.952, 4.326, 11.496], [7.602, 1.926, 6.933], [0.953, 1.858, 6.259], [0.214, 7.201, 10.495], [5.069, 4.354, 5.742], [8.759, 5.829, 9.597], [5.702, 3.207, 14.032], [3.15, 1.765, 13.638], [2.431, 1.623, 6.868], [10.278, 2.245, 7.313], [0.268, 1.161, 11.62], [7.897, 1.508, 10.708], [3.51, 1.493, 8.061], [5.62, 2.829, 5.422], [5.017, 1.381, 7.527], [7.428, 7.131, 12.02], [6.552, 4.279, 11.157], [8.871, 6.285, 5.763], [3.734, 5.421, 11.076], [0.892, 0.361, 10.355], [7.275, 6.494, 6.104], [7.408, 5.476, 11.791], [10.474, 7.073, 12.095], [2.263, 4.556, 7.359], [8.531, 4.134, 7.688], [6.985, 0.206, 10.427], [10.399, 9.663, 6.625], [6.222, 5.468, 5.349], [3.064, 0.186, 8.87], [0.976, 8.091, 12.881], [7.186, 9.444, 6.685], [6.434, 9.655, 17.726], [4.717, 10.395, 23.391], [2.979, 4.254, 17.529], [9.964, 8.306, 19.294], [9.953, 2.748, 21.389], [8.213, 7.955, 23.345], [8.219, 10.398, 23.394], [6.464, 3.996, 22.973], [6.476, 3.027, 19.297], [8.216, 1.337, 21.868], [8.057, 0.792, 15.981], [8.231, 1.608, 19.666], [4.715, 2.702, 23.34], [1.212, 0.317, 18.001], [4.719, 6.582, 21.867], [9.966, 0.218, 21.58], [2.992, 9.504, 17.571], [4.714, 5.145, 23.399], [1.257, 9.367, 19.495], [2.959, 2.742, 21.388], [1.219, 5.142, 23.403], [9.961, 7.996, 21.388], [6.468, 0.219, 21.576], [8.232, 4.139, 19.356], [5.356, 0.24, 13.336], [8.977, 7.438, 12.496], [2.957, 3.026, 19.297], [2.991, 6.834, 17.874], [1.168, 1.604, 19.689], [6.469, 9.247, 22.966], [6.462, 2.745, 21.385], [4.737, 5.547, 17.943], [8.214, 5.147, 23.403], [1.176, 5.653, 17.99], [4.724, 4.12, 19.443], [1.209, 2.7, 23.344], [9.963, 3.997, 22.978], [6.462, 8.248, 19.274], [6.468, 5.466, 21.583], [4.728, 1.581, 19.731], [8.216, 6.585, 21.873], [4.756, 6.818, 19.681], [4.687, 9.384, 19.536], [2.97, 9.244, 22.966], [1.22, 6.579, 21.871], [9.965, 3.011, 19.21], [9.992, 4.436, 17.485], [2.975, 7.991, 21.381], [8.209, 2.704, 23.346], [4.723, 7.953, 23.339], [9.968, 5.47, 21.591], [2.968, 8.262, 19.322], [4.716, 1.333, 21.866], [8.192, 0.308, 17.982], [1.246, 6.846, 19.726], [1.385, 0.78, 16.027], [1.198, 4.132, 19.41], [1.225, 7.95, 23.338], [4.6, 6.037, 15.897], [2.968, 5.464, 21.581], [9.967, 9.248, 22.971], [6.386, 1.683, 17.812], [8.147, 6.845, 19.701], [1.217, 10.391, 23.396], [8.249, 5.682, 17.938], [4.723, 0.305, 18.064], [8.218, 5.993, 15.879], [2.964, 0.216, 21.577], [1.215, 1.332, 21.87], [2.965, 3.996, 22.973], [0.893, 3.256, 14.951], [6.469, 7.994, 21.381], [4.882, 8.691, 15.362], [6.461, 4.295, 17.502], [4.852, 1.909, 13.4], [9.966, 6.903, 17.888], [9.964, 9.698, 17.714], [6.449, 6.901, 17.715], [0.193, 5.452, 12.478], [2.643, 9.467, 14.406], [2.668, 2.546, 15.803], [2.968, 7.514, 15.844], [9.999, 1.548, 15.305], [10.06, 4.934, 15.17], [4.341, 10.17, 14.696], [7.031, 2.722, 11.413], [6.899, 2.7, 15.859], [4.562, 0.951, 15.867], [2.32, 8.51, 9.728], [2.994, 1.619, 17.875], [8.684, 3.268, 14.972], [6.416, 7.111, 15.373], [8.2, 9.359, 19.502]]}, "run_times": ["melt and quench of 2 cells with the learned potential PET-MAD, 64 runs (165 atoms): 2,286 to 6,324 s each on 4 vCPUs (AMD EPYC, Intel Xeon).", "r²SCAN relaxation, 128 runs (165 atoms): 93 to 1,275 s each on 16 vCPUs (AMD EPYC, Intel Xeon).", "HSE06 single point, 4 runs (165 atoms): 415 to 929 s each on 16 vCPUs (AMD EPYC, Intel Xeon)."]}